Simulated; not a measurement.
{"formula": "YZnSn2", "space_group": "P4/nmm", "property": "electron–phonon coupling and superconductivity", "method": {"name": "An attempt at harmonic phonons and their coupling to the electrons by linear response in r²SCAN, without spin–orbit coupling", "program": "dft", "known_error": "In our tests, several metals that have been made had an imaginary phonon in PBEsol, and of the 48 that didn't, three had one in r²SCAN."}, "notes": ["The remaining notes are on the crystal's structure and ground state.", "r²SCAN puts grey tin, the reference for Sn, about 0.1 eV per atom too far below white tin, the metal (against the real difference in Mehl et al., arXiv:2010.07168). So a metal's formation energy can be about 0.1 eV too high for each Sn atom, as our fit to measured intermetallics also finds, with a wide scatter. That changes its energy above the hull only where elemental Sn is a competing phase."], "structure": {"origin_choice": 2, "cell": {"a": 4.334, "c": 9.9}, "sites": [["Y", "2c", 0.25, 0.25, 0.2497], ["Zn", "2a", 0.75, 0.25, 0], ["Sn", "2b", 0.75, 0.25, 0.5], ["Sn", "2c", 0.25, 0.25, 0.8224]], "relaxed_in": "r²SCAN", "starting_structure": "a calculated one from the Materials Project"}, "values": {"electron_phonon_coupling_lambda": null, "superconducting_temperature_K": null}, "ground_state": {"method": "r²SCAN", "program": "dft", "energy_above_hull_meV_per_atom": 32, "magnetic_order": "none"}, "notes_on_the_results": {"notes": ["No value is given. In r²SCAN it has an imaginary harmonic phonon, of 1.3i meV at q = (0.33, 0.33, 0) in the reciprocal axes of the cell that is given, which is small enough to be an error of the meshes or the functional. In that phonon, Sn has 53% of the atoms' mean square displacement and Zn 45%. That displacement is 61% along c and 39% in the plane of a and b. Of the mean square motion between Sn and its nearest neighbours (Y, Sn and Zn), 2% is along the bonds and the rest across them. There were 4 runs, in which the phonons' mesh, the k-points and the Fermi surface's mesh stood for supercells of the following widths. At 12, 37 and 98 Å, some phonons came out imaginary between the calculated wavevectors. At 16, 32 and 95 Å, the same happened. At 17, 35 and 104 Å, the same happened. At 20, 40 and 119 Å, a calculated phonon was imaginary, at 1.3i meV. No larger mesh was tried, by our limits on a calculation's memory and time."]}, "run_times": {"this_property": ["r²SCAN single point, 2 runs (8 atoms): 6 s (64 k-points) and 15 s (486 k-points) on 4 vCPUs (AMD EPYC).", "r²SCAN relaxation (8 atoms, 196 k-points, 2 steps): 12 s on 4 vCPUs (AMD EPYC).", "r²SCAN DFPT electron–phonon coupling with its ground state, Boltzmann resistivity and Eliashberg equations, completed despite an imaginary phonon, 4 runs (8 atoms): from 13 min (128 k-points, 16-point q-mesh, 3,456-point fine k- and q-mesh) to 23 min (216 k-points, 8-point q-mesh, 4,096-point fine k- and q-mesh) on 60 vCPUs (Intel Xeon), summing to 72 min.", "Together these used 72 vCPU-hours."]}}